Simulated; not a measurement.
{"series": "A molecule breaks one of a surface atom's bonds (the etchant: FNO; the proton's relay: none; the surface: amorphous SiO₂ with 4.1 OH per nm²; the site: 1; the atom's end groups at first: F; the kind of bond: one to the solid; the earlier steps' gas: HF)", "what_changes": "the number of earlier steps on that atom", "about": "These values are gathered from the members' own records, and the series may have further members that aren't given here. A pair of members is compared in the methods that have both. The methods disagree on it if two put it in opposite orders, each by more than any stated margin, and it's otherwise too close to tell if one is within that margin. Signs are counted likewise. A percentage is null where the mean size is within the margin. Agreement between methods doesn't show that they're right.", "quantities": [{"quantity": "the barrier from the lowest earlier minimum on the surface to the saddle, in eV", "methods_and_checks": ["Plane-wave PAW DFT on slabs in VASP 6.6.1, with no zero-point terms. A learned potential proposed the structures, r²SCAN+rVV10 converged them, and any other method is a single point on those. Where 17 saddles from the same search were set against experiments, mostly for small molecules on silicon and metals, r²SCAN+rVV10's energy from the gas was off by 0.38 eV on average (70% of their mean size), and too low in 16. Against seven measured activation energies of eliminations from silanes, halodisilanes and germanes in the gas, r²SCAN+rVV10 with zero-point terms was off by 0.18 eV on average (8%), and missed our mark on the changes between like reactions (0.28 eV off, or about 100% of their mean size). On those molecules ωB97M-V (7%) and CCSD(T) (5%) met our marks. The highest step of one atom's removal didn't predict the measured activation energies of eight whole etches of Si and SiO₂, and missed our mark. Three of those, all by halogens or their atoms, had a stage for which no path to a stable product was found, and the other five were off by 0.8 eV on average (about 80%). These checks, and any counts of repeated searches, are from calculations in our DFT code, another code. The quickest 26 of 28 steps that were searched afresh in both codes had the same sort of outcome, though in one a search found only a part of the path. Their r²SCAN+rVV10 barriers and other energies differed by a mean 0.018 eV (under 2%), and by at most 0.05 eV but for two reaction energies (0.13 and 0.28 eV), whose searches probably found different products. The other 2 weren't compared. RPBE has no dispersion term, so can put a state that dispersion binds, as it does a large adsorbed molecule, far too high. The methods' agreement is therefore also counted without it. A value “on a cluster” is a hybrid's on the slab, corrected to the named method on a cluster that is cut from it, and so isn't independent of that hybrid's."], "members": [{"member": "0, (*O)₃SiF, bond to *O (a back bond)", "note": "Its own record lists a doubt. It counts from a form of the surface 0.25 eV below the prepared one.", "r²SCAN+rVV10": 0.5, "CCSD(T) on a cluster": 0.56, "HSE06-D3(BJ)": 0.6, "rev-vdW-DF2": 0.53, "RPBE": 0.6, "ωB97M-V on a cluster": 0.5}, {"member": "1, (*O)₂SiF₂, bond to *O (a back bond)", "note": "Its own record lists a doubt.", "r²SCAN+rVV10": 0.42, "CCSD(T) on a cluster": 0.52, "HSE06-D3(BJ)": 0.58, "rev-vdW-DF2": 0.49, "RPBE": 0.8, "ωB97M-V on a cluster": 0.48}, {"member": "2, (*O)SiF₃, bond to *O (a back bond)", "note": "Its own record lists a doubt.", "r²SCAN+rVV10": 0.35, "CCSD(T) on a cluster": 0.39, "HSE06-D3(BJ)": 0.43, "rev-vdW-DF2": 0.38, "RPBE": 0.52, "ωB97M-V on a cluster": 0.38}], "agreement": {"margin": 0.03, "all methods but CCSD(T) on a cluster and RPBE and ωB97M-V on a cluster": {"on_each_member's_sign": {"agree": 3, "disagree": 0}, "on_each_pair's_order": {"agree": 2, "disagree": 0, "too_close_to_tell": 1}}, "all methods": {"on_each_member's_sign": {"agree": 3, "disagree": 0}, "on_each_pair's_order": {"agree": 2, "disagree": 1}}, "HSE06-D3(BJ) against r²SCAN+rVV10": {"on_each_member's_sign": {"agree": 3, "disagree": 0}, "on_each_pair's_order": {"agree": 2, "disagree": 0, "too_close_to_tell": 1}, "mean_difference": 0.113, "mean_absolute_difference_as_percent_of_the_mean_size": 26.8, "mean_absolute_difference_in_changes_between_members_as_percent_of_their_mean_size": 53.3}, "rev-vdW-DF2 against r²SCAN+rVV10": {"on_each_member's_sign": {"agree": 3, "disagree": 0}, "on_each_pair's_order": {"agree": 3, "disagree": 0}, "mean_difference": 0.0433, "mean_absolute_difference_as_percent_of_the_mean_size": 10.2, "mean_absolute_difference_in_changes_between_members_as_percent_of_their_mean_size": 26.7}, "CCSD(T) on a cluster against r²SCAN+rVV10": {"on_each_member's_sign": {"agree": 3, "disagree": 0}, "on_each_pair's_order": {"agree": 3, "disagree": 0}, "mean_difference": 0.0667, "mean_absolute_difference_as_percent_of_the_mean_size": 15.7, "mean_absolute_difference_in_changes_between_members_as_percent_of_their_mean_size": 40.0}, "RPBE against r²SCAN+rVV10": {"on_each_member's_sign": {"agree": 3, "disagree": 0}, "on_each_pair's_order": {"agree": 2, "disagree": 1}, "mean_difference": 0.217, "mean_absolute_difference_as_percent_of_the_mean_size": 51.2, "mean_absolute_difference_in_changes_between_members_as_percent_of_their_mean_size": 186.7}, "ωB97M-V on a cluster against r²SCAN+rVV10": {"on_each_member's_sign": {"agree": 3, "disagree": 0}, "on_each_pair's_order": {"agree": 2, "disagree": 0, "too_close_to_tell": 1}, "mean_difference": 0.03, "mean_absolute_difference_as_percent_of_the_mean_size": 7.1, "mean_absolute_difference_in_changes_between_members_as_percent_of_their_mean_size": 40.0}}}, {"quantity": "the largest rise on the whole way from the reactants to the products, any desorption included, in eV", "methods_and_checks": ["Plane-wave PAW DFT on slabs in VASP 6.6.1, with no zero-point terms. A learned potential proposed the structures, r²SCAN+rVV10 converged them, and any other method is a single point on those. Where 17 saddles from the same search were set against experiments, mostly for small molecules on silicon and metals, r²SCAN+rVV10's energy from the gas was off by 0.38 eV on average (70% of their mean size), and too low in 16. Against seven measured activation energies of eliminations from silanes, halodisilanes and germanes in the gas, r²SCAN+rVV10 with zero-point terms was off by 0.18 eV on average (8%), and missed our mark on the changes between like reactions (0.28 eV off, or about 100% of their mean size). On those molecules ωB97M-V (7%) and CCSD(T) (5%) met our marks. The highest step of one atom's removal didn't predict the measured activation energies of eight whole etches of Si and SiO₂, and missed our mark. Three of those, all by halogens or their atoms, had a stage for which no path to a stable product was found, and the other five were off by 0.8 eV on average (about 80%). These checks, and any counts of repeated searches, are from calculations in our DFT code, another code. The quickest 26 of 28 steps that were searched afresh in both codes had the same sort of outcome, though in one a search found only a part of the path. Their r²SCAN+rVV10 barriers and other energies differed by a mean 0.018 eV (under 2%), and by at most 0.05 eV but for two reaction energies (0.13 and 0.28 eV), whose searches probably found different products. The other 2 weren't compared. RPBE has no dispersion term, so can put a state that dispersion binds, as it does a large adsorbed molecule, far too high. The methods' agreement is therefore also counted without it. A value “on a cluster” is a hybrid's on the slab, corrected to the named method on a cluster that is cut from it, and so isn't independent of that hybrid's."], "members": [{"member": "0, (*O)₃SiF, bond to *O (a back bond)", "note": "Its own record lists a doubt. It counts from a form of the surface 0.25 eV below the prepared one.", "r²SCAN+rVV10": 0.5, "CCSD(T) on a cluster": 0.56, "HSE06-D3(BJ)": 0.6, "rev-vdW-DF2": 0.53, "RPBE": 0.64, "ωB97M-V on a cluster": 0.5}, {"member": "1, (*O)₂SiF₂, bond to *O (a back bond)", "note": "Its own record lists a doubt.", "r²SCAN+rVV10": 0.42, "CCSD(T) on a cluster": 0.52, "HSE06-D3(BJ)": 0.58, "rev-vdW-DF2": 0.49, "RPBE": 0.8, "ωB97M-V on a cluster": 0.48}, {"member": "2, (*O)SiF₃, bond to *O (a back bond)", "note": "Its own record lists a doubt.", "r²SCAN+rVV10": 0.54, "CCSD(T) on a cluster": 0.39, "HSE06-D3(BJ)": 0.43, "rev-vdW-DF2": 0.38, "RPBE": 0.53, "ωB97M-V on a cluster": 0.41}], "agreement": {"margin": 0.03, "all methods but CCSD(T) on a cluster and RPBE and ωB97M-V on a cluster": {"on_each_member's_sign": {"agree": 3, "disagree": 0}, "on_each_pair's_order": {"agree": 0, "disagree": 2, "too_close_to_tell": 1}}, "all methods": {"on_each_member's_sign": {"agree": 3, "disagree": 0}, "on_each_pair's_order": {"agree": 0, "disagree": 3}}, "HSE06-D3(BJ) against r²SCAN+rVV10": {"on_each_member's_sign": {"agree": 3, "disagree": 0}, "on_each_pair's_order": {"agree": 0, "disagree": 2, "too_close_to_tell": 1}, "mean_difference": 0.05, "mean_absolute_difference_as_percent_of_the_mean_size": 25.3, "mean_absolute_difference_in_changes_between_members_as_percent_of_their_mean_size": 225.0}, "rev-vdW-DF2 against r²SCAN+rVV10": {"on_each_member's_sign": {"agree": 3, "disagree": 0}, "on_each_pair's_order": {"agree": 1, "disagree": 2}, "mean_difference": -0.02, "mean_absolute_difference_as_percent_of_the_mean_size": 17.8, "mean_absolute_difference_in_changes_between_members_as_percent_of_their_mean_size": 191.7}, "CCSD(T) on a cluster against r²SCAN+rVV10": {"on_each_member's_sign": {"agree": 3, "disagree": 0}, "on_each_pair's_order": {"agree": 1, "disagree": 2}, "mean_difference": 0.00333, "mean_absolute_difference_as_percent_of_the_mean_size": 21.2, "mean_absolute_difference_in_changes_between_members_as_percent_of_their_mean_size": 208.3}, "RPBE against r²SCAN+rVV10": {"on_each_member's_sign": {"agree": 3, "disagree": 0}, "on_each_pair's_order": {"agree": 0, "disagree": 3}, "mean_difference": 0.17, "mean_absolute_difference_as_percent_of_the_mean_size": 36.3, "mean_absolute_difference_in_changes_between_members_as_percent_of_their_mean_size": 325.0}, "ωB97M-V on a cluster against r²SCAN+rVV10": {"on_each_member's_sign": {"agree": 3, "disagree": 0}, "on_each_pair's_order": {"agree": 0, "disagree": 2, "too_close_to_tell": 1}, "mean_difference": -0.0233, "mean_absolute_difference_as_percent_of_the_mean_size": 13.0, "mean_absolute_difference_in_changes_between_members_as_percent_of_their_mean_size": 158.3}}}, {"quantity": "the saddle's energy from the gas, in eV", "methods_and_checks": ["Plane-wave PAW DFT on slabs in VASP 6.6.1, with no zero-point terms. A learned potential proposed the structures, r²SCAN+rVV10 converged them, and any other method is a single point on those. Where 17 saddles from the same search were set against experiments, mostly for small molecules on silicon and metals, r²SCAN+rVV10's energy from the gas was off by 0.38 eV on average (70% of their mean size), and too low in 16. Against seven measured activation energies of eliminations from silanes, halodisilanes and germanes in the gas, r²SCAN+rVV10 with zero-point terms was off by 0.18 eV on average (8%), and missed our mark on the changes between like reactions (0.28 eV off, or about 100% of their mean size). On those molecules ωB97M-V (7%) and CCSD(T) (5%) met our marks. The highest step of one atom's removal didn't predict the measured activation energies of eight whole etches of Si and SiO₂, and missed our mark. Three of those, all by halogens or their atoms, had a stage for which no path to a stable product was found, and the other five were off by 0.8 eV on average (about 80%). These checks, and any counts of repeated searches, are from calculations in our DFT code, another code. The quickest 26 of 28 steps that were searched afresh in both codes had the same sort of outcome, though in one a search found only a part of the path. Their r²SCAN+rVV10 barriers and other energies differed by a mean 0.018 eV (under 2%), and by at most 0.05 eV but for two reaction energies (0.13 and 0.28 eV), whose searches probably found different products. The other 2 weren't compared. RPBE has no dispersion term, so can put a state that dispersion binds, as it does a large adsorbed molecule, far too high. The methods' agreement is therefore also counted without it. A value “on a cluster” is a hybrid's on the slab, corrected to the named method on a cluster that is cut from it, and so isn't independent of that hybrid's."], "members": [{"member": "0, (*O)₃SiF, bond to *O (a back bond)", "note": "Its own record lists a doubt. It counts from a form of the surface 0.25 eV below the prepared one.", "r²SCAN+rVV10": 0.0, "CCSD(T) on a cluster": 0.16, "HSE06-D3(BJ)": 0.23, "rev-vdW-DF2": 0.09, "RPBE": 0.64, "ωB97M-V on a cluster": 0.12}, {"member": "1, (*O)₂SiF₂, bond to *O (a back bond)", "note": "Its own record lists a doubt.", "r²SCAN+rVV10": -0.1, "CCSD(T) on a cluster": 0.07, "HSE06-D3(BJ)": 0.15, "rev-vdW-DF2": 0.01, "RPBE": 0.66, "ωB97M-V on a cluster": 0.05}, {"member": "2, (*O)SiF₃, bond to *O (a back bond)", "note": "Its own record lists a doubt.", "r²SCAN+rVV10": -0.1, "CCSD(T) on a cluster": 0.03, "HSE06-D3(BJ)": 0.1, "rev-vdW-DF2": 0.0, "RPBE": 0.53, "ωB97M-V on a cluster": 0.03}], "agreement": {"margin": 0.03, "all methods but CCSD(T) on a cluster and RPBE and ωB97M-V on a cluster": {"on_each_member's_sign": {"agree": 0, "disagree": 2, "too_close_to_tell": 1}, "on_each_pair's_order": {"agree": 2, "disagree": 0, "too_close_to_tell": 1}}, "all methods": {"on_each_member's_sign": {"agree": 0, "disagree": 2, "too_close_to_tell": 1}, "on_each_pair's_order": {"agree": 1, "disagree": 0, "too_close_to_tell": 2}}, "HSE06-D3(BJ) against r²SCAN+rVV10": {"on_each_member's_sign": {"agree": 0, "disagree": 2, "too_close_to_tell": 1}, "on_each_pair's_order": {"agree": 2, "disagree": 0, "too_close_to_tell": 1}, "mean_difference": 0.227, "mean_absolute_difference_as_percent_of_the_mean_size": 340.0, "mean_absolute_difference_in_changes_between_members_as_percent_of_their_mean_size": 50.0}, "rev-vdW-DF2 against r²SCAN+rVV10": {"on_each_member's_sign": {"agree": 0, "disagree": 0, "too_close_to_tell": 3}, "on_each_pair's_order": {"agree": 2, "disagree": 0, "too_close_to_tell": 1}, "mean_difference": 0.1, "mean_absolute_difference_as_percent_of_the_mean_size": 150.0, "mean_absolute_difference_in_changes_between_members_as_percent_of_their_mean_size": 20.0}, "CCSD(T) on a cluster against r²SCAN+rVV10": {"on_each_member's_sign": {"agree": 0, "disagree": 1, "too_close_to_tell": 2}, "on_each_pair's_order": {"agree": 2, "disagree": 0, "too_close_to_tell": 1}, "mean_difference": 0.153, "mean_absolute_difference_as_percent_of_the_mean_size": 230.0, "mean_absolute_difference_in_changes_between_members_as_percent_of_their_mean_size": 40.0}, "RPBE against r²SCAN+rVV10": {"on_each_member's_sign": {"agree": 0, "disagree": 2, "too_close_to_tell": 1}, "on_each_pair's_order": {"agree": 1, "disagree": 0, "too_close_to_tell": 2}, "mean_difference": 0.677, "mean_absolute_difference_as_percent_of_the_mean_size": 1015.0, "mean_absolute_difference_in_changes_between_members_as_percent_of_their_mean_size": 130.0}, "ωB97M-V on a cluster against r²SCAN+rVV10": {"on_each_member's_sign": {"agree": 0, "disagree": 1, "too_close_to_tell": 2}, "on_each_pair's_order": {"agree": 2, "disagree": 0, "too_close_to_tell": 1}, "mean_difference": 0.133, "mean_absolute_difference_as_percent_of_the_mean_size": 200.0, "mean_absolute_difference_in_changes_between_members_as_percent_of_their_mean_size": 30.0}}}, {"quantity": "the adsorption energy, in eV", "methods_and_checks": ["Plane-wave PAW DFT on slabs in VASP 6.6.1, with no zero-point terms. A learned potential proposed the structures, r²SCAN+rVV10 converged them, and any other method is a single point on those. Where 17 saddles from the same search were set against experiments, mostly for small molecules on silicon and metals, r²SCAN+rVV10's energy from the gas was off by 0.38 eV on average (70% of their mean size), and too low in 16. Against seven measured activation energies of eliminations from silanes, halodisilanes and germanes in the gas, r²SCAN+rVV10 with zero-point terms was off by 0.18 eV on average (8%), and missed our mark on the changes between like reactions (0.28 eV off, or about 100% of their mean size). On those molecules ωB97M-V (7%) and CCSD(T) (5%) met our marks. The highest step of one atom's removal didn't predict the measured activation energies of eight whole etches of Si and SiO₂, and missed our mark. Three of those, all by halogens or their atoms, had a stage for which no path to a stable product was found, and the other five were off by 0.8 eV on average (about 80%). These checks, and any counts of repeated searches, are from calculations in our DFT code, another code. The quickest 26 of 28 steps that were searched afresh in both codes had the same sort of outcome, though in one a search found only a part of the path. Their r²SCAN+rVV10 barriers and other energies differed by a mean 0.018 eV (under 2%), and by at most 0.05 eV but for two reaction energies (0.13 and 0.28 eV), whose searches probably found different products. The other 2 weren't compared. RPBE has no dispersion term, so can put a state that dispersion binds, as it does a large adsorbed molecule, far too high. The methods' agreement is therefore also counted without it. A value “on a cluster” is a hybrid's on the slab, corrected to the named method on a cluster that is cut from it, and so isn't independent of that hybrid's."], "members": [{"member": "0, (*O)₃SiF, bond to *O (a back bond)", "note": "Its own record lists a doubt. It counts from a form of the surface 0.25 eV below the prepared one.", "r²SCAN+rVV10": -0.51, "CCSD(T) on a cluster": -0.4, "HSE06-D3(BJ)": -0.38, "rev-vdW-DF2": -0.44, "RPBE": 0.04, "ωB97M-V on a cluster": -0.38}, {"member": "1, (*O)₂SiF₂, bond to *O (a back bond)", "note": "Its own record lists a doubt.", "r²SCAN+rVV10": -0.52, "CCSD(T) on a cluster": -0.46, "HSE06-D3(BJ)": -0.43, "rev-vdW-DF2": -0.48, "RPBE": -0.14, "ωB97M-V on a cluster": -0.43}, {"member": "2, (*O)SiF₃, bond to *O (a back bond)", "note": "Its own record lists a doubt.", "r²SCAN+rVV10": -0.45, "CCSD(T) on a cluster": -0.36, "HSE06-D3(BJ)": -0.33, "rev-vdW-DF2": -0.38, "RPBE": 0.01, "ωB97M-V on a cluster": -0.35}], "agreement": {"margin": 0.03, "all methods but CCSD(T) on a cluster and RPBE and ωB97M-V on a cluster": {"on_each_member's_sign": {"agree": 3, "disagree": 0}, "on_each_pair's_order": {"agree": 2, "disagree": 0, "too_close_to_tell": 1}}, "all methods": {"on_each_member's_sign": {"agree": 1, "disagree": 1, "too_close_to_tell": 1}, "on_each_pair's_order": {"agree": 1, "disagree": 0, "too_close_to_tell": 2}}, "HSE06-D3(BJ) against r²SCAN+rVV10": {"on_each_member's_sign": {"agree": 3, "disagree": 0}, "on_each_pair's_order": {"agree": 2, "disagree": 0, "too_close_to_tell": 1}, "mean_difference": 0.113, "mean_absolute_difference_as_percent_of_the_mean_size": 23.0, "mean_absolute_difference_in_changes_between_members_as_percent_of_their_mean_size": 57.1}, "rev-vdW-DF2 against r²SCAN+rVV10": {"on_each_member's_sign": {"agree": 3, "disagree": 0}, "on_each_pair's_order": {"agree": 2, "disagree": 0, "too_close_to_tell": 1}, "mean_difference": 0.06, "mean_absolute_difference_as_percent_of_the_mean_size": 12.2, "mean_absolute_difference_in_changes_between_members_as_percent_of_their_mean_size": 42.9}, "CCSD(T) on a cluster against r²SCAN+rVV10": {"on_each_member's_sign": {"agree": 3, "disagree": 0}, "on_each_pair's_order": {"agree": 2, "disagree": 0, "too_close_to_tell": 1}, "mean_difference": 0.0867, "mean_absolute_difference_as_percent_of_the_mean_size": 17.6, "mean_absolute_difference_in_changes_between_members_as_percent_of_their_mean_size": 71.4}, "RPBE against r²SCAN+rVV10": {"on_each_member's_sign": {"agree": 1, "disagree": 1, "too_close_to_tell": 1}, "on_each_pair's_order": {"agree": 1, "disagree": 0, "too_close_to_tell": 2}, "mean_difference": 0.463, "mean_absolute_difference_as_percent_of_the_mean_size": 93.9, "mean_absolute_difference_in_changes_between_members_as_percent_of_their_mean_size": 242.9}, "ωB97M-V on a cluster against r²SCAN+rVV10": {"on_each_member's_sign": {"agree": 3, "disagree": 0}, "on_each_pair's_order": {"agree": 1, "disagree": 0, "too_close_to_tell": 2}, "mean_difference": 0.107, "mean_absolute_difference_as_percent_of_the_mean_size": 21.6, "mean_absolute_difference_in_changes_between_members_as_percent_of_their_mean_size": 57.1}}}, {"quantity": "the reaction energy, in eV", "methods_and_checks": ["Plane-wave PAW DFT on slabs in VASP 6.6.1, with no zero-point terms. A learned potential proposed the structures, r²SCAN+rVV10 converged them, and any other method is a single point on those. Where 17 saddles from the same search were set against experiments, mostly for small molecules on silicon and metals, r²SCAN+rVV10's energy from the gas was off by 0.38 eV on average (70% of their mean size), and too low in 16. Against seven measured activation energies of eliminations from silanes, halodisilanes and germanes in the gas, r²SCAN+rVV10 with zero-point terms was off by 0.18 eV on average (8%), and missed our mark on the changes between like reactions (0.28 eV off, or about 100% of their mean size). On those molecules ωB97M-V (7%) and CCSD(T) (5%) met our marks. The highest step of one atom's removal didn't predict the measured activation energies of eight whole etches of Si and SiO₂, and missed our mark. Three of those, all by halogens or their atoms, had a stage for which no path to a stable product was found, and the other five were off by 0.8 eV on average (about 80%). These checks, and any counts of repeated searches, are from calculations in our DFT code, another code. The quickest 26 of 28 steps that were searched afresh in both codes had the same sort of outcome, though in one a search found only a part of the path. Their r²SCAN+rVV10 barriers and other energies differed by a mean 0.018 eV (under 2%), and by at most 0.05 eV but for two reaction energies (0.13 and 0.28 eV), whose searches probably found different products. The other 2 weren't compared. RPBE has no dispersion term, so can put a state that dispersion binds, as it does a large adsorbed molecule, far too high. The methods' agreement is therefore also counted without it. A value “on a cluster” is a hybrid's on the slab, corrected to the named method on a cluster that is cut from it, and so isn't independent of that hybrid's."], "members": [{"member": "0, (*O)₃SiF, bond to *O (a back bond)", "note": "Its own record lists a doubt. It counts from a form of the surface 0.25 eV below the prepared one. It's to the lowest product found, which is at another bond or site than the path. The path's own is -0.07 eV in r²SCAN+rVV10.", "r²SCAN+rVV10": -1.39, "HSE06-D3(BJ)": -1.32, "rev-vdW-DF2": -1.31, "RPBE": -1.02}, {"member": "1, (*O)₂SiF₂, bond to *O (a back bond)", "note": "Its own record lists a doubt. It's to the lowest product found, which is at another bond or site than the path. The path's own is -0.48 eV in r²SCAN+rVV10.", "r²SCAN+rVV10": -0.58, "HSE06-D3(BJ)": -0.53, "rev-vdW-DF2": -0.5, "RPBE": -0.08}, {"member": "2, (*O)SiF₃, bond to *O (a back bond)", "note": "Its own record lists a doubt.", "r²SCAN+rVV10": 0.03, "CCSD(T) on a cluster": -0.01, "HSE06-D3(BJ)": 0.03, "rev-vdW-DF2": 0.0, "RPBE": -0.17, "ωB97M-V on a cluster": 0.06}], "agreement": {"margin": 0.03, "all methods but RPBE and CCSD(T) on a cluster and ωB97M-V on a cluster": {"on_each_member's_sign": {"agree": 2, "disagree": 0, "too_close_to_tell": 1}, "on_each_pair's_order": {"agree": 3, "disagree": 0}}, "all methods": {"on_each_member's_sign": {"agree": 2, "disagree": 1}, "on_each_pair's_order": {"agree": 2, "disagree": 1}}, "HSE06-D3(BJ) against r²SCAN+rVV10": {"on_each_member's_sign": {"agree": 2, "disagree": 0, "too_close_to_tell": 1}, "on_each_pair's_order": {"agree": 3, "disagree": 0}, "mean_difference": 0.04, "mean_absolute_difference_as_percent_of_the_mean_size": 6.0, "mean_absolute_difference_in_changes_between_members_as_percent_of_their_mean_size": 4.9}, "rev-vdW-DF2 against r²SCAN+rVV10": {"on_each_member's_sign": {"agree": 2, "disagree": 0, "too_close_to_tell": 1}, "on_each_pair's_order": {"agree": 3, "disagree": 0}, "mean_difference": 0.0433, "mean_absolute_difference_as_percent_of_the_mean_size": 9.5, "mean_absolute_difference_in_changes_between_members_as_percent_of_their_mean_size": 7.7}, "RPBE against r²SCAN+rVV10": {"on_each_member's_sign": {"agree": 2, "disagree": 0, "too_close_to_tell": 1}, "on_each_pair's_order": {"agree": 2, "disagree": 1}, "mean_difference": 0.223, "mean_absolute_difference_as_percent_of_the_mean_size": 53.5, "mean_absolute_difference_in_changes_between_members_as_percent_of_their_mean_size": 49.3}}}]}